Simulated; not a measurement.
{"formula": "Sr3Nb2O8", "space_group": "R-3m", "property": "infrared spectrum", "method": {"name": "r²SCAN, from the harmonic vibrations at Γ and the Born charges", "program": "dft", "known_error": "In our tests of r²SCAN on 200 measured infrared and Raman lines of 41 crystals, half of the frequencies were within 1.6% and nine in ten within 7%, soft ones worst, but no intensity was compared with a measurement."}, "notes": ["By symmetry, the optical modes are 5A1g + 6Eg, seen in Raman spectra alone; 5A2u + 6Eu, seen in infrared spectra alone; and A1u + A2g, seen in neither.", "Only a few kinds of bond are examined in naming a mode's motion, so it may also stretch others.", "The lines are at their harmonic, transverse frequencies, and a negative one is imaginary. Stability away from Γ wasn't calculated. Intensities are areas, averaged over directions and for a mole of the formula as it's written. A relative one has the largest as 100, and is null where symmetry forbids the line. Brackets give the direction of the field that is absorbed. Only the main shares of the kinetic energy are given.", "The remaining notes are on the crystal's structure and ground state.", "In a wide-gap oxide of Ti, V, Nb, Ta, Mo or W, the gap in r²SCAN is typically 0 to 15% below the measured edge of absorption, by our tests."], "caution": "Some of these results are doubtful; see the notes after them.", "structure": {"cell": {"a": 5.927, "c": 20.098}, "sites": [["Sr", "3a", 0, 0, 0], ["Sr", "6c", 0, 0, 0.1945], ["Nb", "6c", 0, 0, 0.404], ["O", "6c", 0, 0, 0.3131], ["O", "18h", 0.1629, 0.8371, 0.1008]], "relaxed_in": "r²SCAN", "starting_structure": "a calculated one from the Alexandria database"}, "values": {"infrared_active_lines": 11, "strongest_line_cm-1": null, "as_calculated_for_the_unstable_structure": {"strongest_line_cm-1": 726, "its_intensity_km_per_mol": 4213, "total_intensity_km_per_mol": 8937, "highest_polar_longitudinal_frequency_cm-1": 910, "lines": [{"frequency_cm-1": -103, "symmetry": "A2g", "relative_intensity": null, "raman_active": false, "kinetic_energy": "O 100%", "motion": "turns NbO₄ groups"}, {"frequency_cm-1": -37, "symmetry": "Eu (⊥ c)", "relative_intensity": 4, "raman_active": false, "kinetic_energy": "Sr 52%, O 47%"}, {"frequency_cm-1": -18, "symmetry": "A1u", "relative_intensity": null, "raman_active": false, "kinetic_energy": "O 100%", "motion": "turns NbO₄ groups"}, {"frequency_cm-1": 57, "symmetry": "Eu (⊥ c)", "relative_intensity": 21, "raman_active": false, "kinetic_energy": "Sr 60%, O 33%"}, {"frequency_cm-1": 76, "symmetry": "Eg", "relative_intensity": null, "raman_active": true, "kinetic_energy": "Sr 54%, O 23%, Nb 23%"}, {"frequency_cm-1": 118, "symmetry": "Eg", "relative_intensity": null, "raman_active": true, "kinetic_energy": "O 66%, Nb 22%"}, {"frequency_cm-1": 121, "symmetry": "A1g", "relative_intensity": null, "raman_active": true, "kinetic_energy": "Sr 53%, Nb 35%"}, {"frequency_cm-1": 141, "symmetry": "Eg", "relative_intensity": null, "raman_active": true, "kinetic_energy": "O 54%, Sr 28%, Nb 18%"}, {"frequency_cm-1": 146, "symmetry": "A2u (∥ c)", "relative_intensity": 2, "raman_active": false, "kinetic_energy": "Sr 82%"}, {"frequency_cm-1": 167, "symmetry": "Eu (⊥ c)", "relative_intensity": 4, "raman_active": false, "kinetic_energy": "O 57%, Sr 36%"}, {"frequency_cm-1": 213, "symmetry": "A1g", "relative_intensity": null, "raman_active": true, "kinetic_energy": "Sr 47%, Nb 39%"}, {"frequency_cm-1": 219, "symmetry": "A2u (∥ c)", "relative_intensity": 6, "raman_active": false, "kinetic_energy": "Sr 69%, Nb 25%"}, {"frequency_cm-1": 280, "symmetry": "Eu (⊥ c)", "relative_intensity": 4, "raman_active": false, "kinetic_energy": "O 62%, Nb 32%", "motion": "bends NbO₄ groups"}, {"frequency_cm-1": 280, "symmetry": "Eg", "relative_intensity": null, "raman_active": true, "kinetic_energy": "O 95%", "motion": "bends NbO₄ groups"}, {"frequency_cm-1": 303, "symmetry": "A2u (∥ c)", "relative_intensity": 17, "raman_active": false, "kinetic_energy": "O 83%", "motion": "bends NbO₄ groups"}, {"frequency_cm-1": 334, "symmetry": "Eu (⊥ c)", "relative_intensity": 0, "raman_active": false, "kinetic_energy": "O 99%", "motion": "bends NbO₄ groups"}, {"frequency_cm-1": 337, "symmetry": "Eg", "relative_intensity": null, "raman_active": true, "kinetic_energy": "O 82%, Nb 17%", "motion": "bends NbO₄ groups"}, {"frequency_cm-1": 400, "symmetry": "A1g", "relative_intensity": null, "raman_active": true, "kinetic_energy": "O 93%", "motion": "bends NbO₄ groups"}, {"frequency_cm-1": 720, "symmetry": "Eg", "relative_intensity": null, "raman_active": true, "kinetic_energy": "O 80%, Nb 20%", "motion": "stretches Nb–O antisymmetrically"}, {"frequency_cm-1": 726, "symmetry": "Eu (⊥ c)", "relative_intensity": 100, "raman_active": false, "kinetic_energy": "O 79%, Nb 21%", "motion": "stretches Nb–O antisymmetrically"}, {"frequency_cm-1": 777, "symmetry": "A2u (∥ c)", "relative_intensity": 50, "raman_active": false, "kinetic_energy": "O 84%, Nb 16%", "motion": "stretches Nb–O antisymmetrically"}, {"frequency_cm-1": 781, "symmetry": "A1g", "relative_intensity": null, "raman_active": true, "kinetic_energy": "O 80%, Nb 20%", "motion": "stretches Nb–O antisymmetrically"}, {"frequency_cm-1": 873, "symmetry": "A1g", "relative_intensity": null, "raman_active": true, "kinetic_energy": "O 100%", "motion": "stretches Nb–O symmetrically"}, {"frequency_cm-1": 880, "symmetry": "A2u (∥ c)", "relative_intensity": 4, "raman_active": false, "kinetic_energy": "O 99%", "motion": "stretches Nb–O symmetrically"}]}}, "ground_state": {"method": "r²SCAN", "program": "dft", "energy_above_hull_meV_per_atom": 62, "magnetic_order": "none"}, "notes_on_the_results": {"notes": ["No line or strength counts as a value, since the structure is unstable.", "The Born charges, as means over directions and each element's atoms, are 2.75 for Sr, 3.86 for Nb and −2.00 for O. A line's dipole needn't follow from the mean Born charges, since their principal values run from 2.36 to 3.43 for Sr and from −3.47 to −1.14 for O.", "An imaginary frequency means that in r²SCAN the crystal would distort along that vibration. Moving the atoms along the vibration at 103i cm⁻¹ would lower the space group to R-3."]}, "run_times": {"this_property": ["r²SCAN DFPT Γ-point phonons, permittivity and Born charges with their ground state (13 atoms, 4×4×4 k-mesh, further k-points of its own for the field's response): 18 s on 16 vCPUs (AMD EPYC)."]}}